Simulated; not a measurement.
{"formula": "Sr2NiFeO6", "space_group": "Fm-3m", "property": "magnetic moments under pressure", "method": {"name": "r²SCAN+U (U = 2.4 eV on Ni and 2.5 eV on Fe), from cells of slightly less and more volume with the shape and atoms relaxed, at 0 K", "program": "dft", "known_error": "In our tests of r²SCAN on three strongly magnetic metals, the net moment's fall with pressure was within 12% of the measured one in two of them, but three times too small in YFe₂, and in 29 crystals whose d ln m/d ln V was 1 or more, another meta-GGA found no magnetic order in half, and typically differed by a factor of two in the rest."}, "notes": ["The remaining notes are on the crystal's structure and ground state.", "r²SCAN+U can choose the wrong magnetic order, or give one to a crystal that really has none."], "caution": "The crystal's structure or ground state is in some doubt; see the notes after the results.", "values": {"log_moment_slope_with_log_volume": 0.73, "hydrostatic_bulk_modulus_GPa": 149}, "structure": {"cell": {"a": 7.653}, "sites": [["Sr", "8c", 0.25, 0.25, 0.25], ["Ni", "4a", 0, 0, 0], ["Fe", "4b", 0.5, 0.5, 0.5], ["O", "24e", 0.2528, 0, 0]], "relaxed_in": "r²SCAN+U (U = 2.4 eV on Ni and 2.5 eV on Fe)", "starting_structure": "a calculated one from the Alexandria database"}, "ground_state": {"method": "r²SCAN+U", "program": "dft", "energy_above_hull_meV_per_atom": 61, "magnetic_order": "ferromagnetic"}, "notes_on_the_results": {"notes": ["With 2% less and more volume (steps of 0.02 in ln V), and the shape and atoms relaxed, in the same magnetic order, the pressure changes by +3.11 and −2.86 GPa, which is a bulk modulus of 149 GPa.", "The integral of the spin density's size, which is 0.57 μB per atom, changes by −1.50% when squeezed and by +1.40% when stretched, so d ln m/d ln V is 0.73. The net moment changes by −0.039 and +0.025 μB per formula unit.", "The remaining notes are on the crystal's structure and ground state.", "The crystal comes out as a metal with its U, which suits insulators: a U favours moments, and an order of charges or orbitals that would open a gap can be missed."]}, "run_times": {"this_property": ["r²SCAN+U relaxation in a fixed cell, 3 runs (10 atoms, 9×9×9 k-mesh, spin-polarised, 3 steps): 12 to 20 s each on 16 vCPUs, summing to 45 s."]}}